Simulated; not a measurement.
{"formula": "SmCdTl", "space_group": "P6_3/mmc", "property": "relaxed structure and formation energy", "method": {"name": "r²SCAN", "program": "our DFT code", "known_error": "On compounds of trivalent lanthanides with 4f in the core in our tests, it missed measured volumes by 1.5% and five formation enthalpies by 0.1 eV per atom on average. Its competing phases and elements may have used one too. Put on one zero, their energies agreed within 0.13 meV per atom in nine of ten, but about one magnetic run in fifty ended in another state."}, "notes": ["A learned potential took the relaxation's first steps, and DFT finished it. No distortion of lower symmetry was looked for, except any that an order of spins or orbitals brings, so the crystal may be unstable against one.", "The values with spin–orbit coupling rest on a further run, with no atom moved and the spins started along c. All the others leave it out. In our tests on six compounds, our DFT code and VASP differed by 0.01 eV per atom on average in the coupling's effect on the formation energy. The coupling's change in the states at the Fermi level is from a coarse mesh of k-points, which in our tests left it up to 0.06 per eV per atom off.", "The hull is built from a list of measured and predicted phases of these elements, in the same method. Most of those were relaxed by a learned potential and then loosely by DFT, which in a few left the potential's cell as it was.", "The states at the Fermi level are averaged over about 0.1 eV.", "A real form can lie above another if it is made at high pressure or temperature. DFT can also misrank two forms, as r²SCAN puts rutile above anatase, and hcp Co above bcc.", "Sm is calculated as trivalent, with its 4f electrons held in the core, so their moment and levels are left out. Its PAW file is pslibrary's, regenerated with an added f projector that was set by agreement with VASP.", "Its values with spin–orbit coupling are our DFT code's without it, plus the changes that VASP finds in r²SCAN, since our DFT code can't add it with our PAW files that hold 4f electrons in the core."], "caution": "Some of these results are doubtful; see the notes after them.", "values": {"formation_energy_eV_per_atom": -0.41, "energy_above_hull_meV_per_atom": 58, "band_gap_eV": 0.0, "states_at_fermi_level_per_eV_per_atom": 0.53, "unenhanced_sommerfeld_coefficient_mJ_per_K2_per_mol_of_atoms": 1.25, "density_g_per_cm3": 9.93, "volume_Å3_per_atom": 26.03, "magnetic_order_without_4f_moments": "antiferromagnetic", "kind_of_order_is_decided_in_this_method": true, "net_moment_without_4f_moments_μB_per_formula_unit": 0.0, "formation_energy_with_spin_orbit_eV_per_atom": -0.433, "band_gap_with_spin_orbit_eV": 0.0, "states_at_fermi_level_with_spin_orbit_per_eV_per_atom": 0.52, "dimensions_of_bonding": 3, "is_polar": false, "nearest_neighbours_Å": {"Cd–Tl": 2.85, "Sm–Cd": 3.4}, "neighbours": {"Sm": "6 Cd at 3.40 Å, 6 Tl at 3.40 Å and 2 Sm at 3.70 Å", "Cd": "3 Tl at 2.85 Å and 6 Sm at 3.40 Å", "Tl": "3 Cd at 2.85 Å and 6 Sm at 3.40 Å"}, "lowest_mixture_of_other_formulas": [{"formula": "Sm3Tl5", "space_group": "Cmcm", "share_of_atoms": 0.533, "formation_energy_eV_per_atom": -0.473, "structure_is_from": "the Materials Project"}, {"formula": "SmCd3", "space_group": "P6_3/mmc", "share_of_atoms": 0.267, "formation_energy_eV_per_atom": -0.35, "structure_is_from": "the Materials Project"}, {"formula": "SmCd2", "space_group": "P6/mmm", "share_of_atoms": 0.2, "formation_energy_eV_per_atom": -0.393, "structure_is_from": "the Materials Project"}], "energy_above_that_mixture_meV_per_atom": 14}, "structure": {"cell": {"a": 4.934, "c": 7.409}, "sites": [["Sm", "2a", 0, 0, 0], ["Cd", "2c", "1/3", "2/3", 0.25], ["Tl", "2d", "1/3", "2/3", 0.75]], "relaxed_in": "r²SCAN", "before_relaxation": {"source": "a calculated one from the Materials Project", "space_group": "P6_3/mmc", "cell": {"a": 4.931, "c": 7.466}, "sites": [["Sm", "2a", 0, 0, 0], ["Cd", "2c", "1/3", "2/3", 0.25], ["Tl", "2d", "1/3", "2/3", 0.75]]}}, "notes_on_the_results": {"notes": ["Its only moments lie outside the 4f shells of Sm. The real crystal's order would be set by the 4f moments, which are left out.", "The formation energy is relative to rhombohedral Sm (with weak antiferromagnetic 5d moments in r²SCAN; another order or stacking of that metal may lie slightly lower), hcp Cd and hcp Tl.", "The crystal lies 58 meV per atom above another structure of this formula, one from OQMD in space group P6_3mc. That structure has a formation energy of −0.467 eV per atom and 26.3 Å³ per atom, and is listed with 6 atoms in its primitive cell. On its own mesh of k-points, that structure's gap is zero in r²SCAN.", "The relaxed crystal is itself among the listed phases, one from the Materials Project, and the Materials Project or the COD lists a sample in its space group.", "Formation energies here have false steps from one lanthanide to the next. The energy above the hull mostly cancels these steps. These calculations overstate the lanthanides' contraction. In our r²SCAN tests against measured cells, insulators' volumes were typically 2% too large with Pr or Nd and 1 to 2% too small with Dy to Tm, against 0.5% too large with Y, La or Lu.", "Only some starts reach its moments, and DFT often gives such a metal moments that the real one lacks, so this one's may not be real."]}, "run_times": {"relaxation_and_ground_state": ["Our DFT code, r²SCAN single point, 13 runs: from 5 s (6 atoms, 245 k-points, light settings) to 31 s (12 atoms, 147 k-points, spin-polarised, light settings) on 4 vCPUs (AMD EPYC), summing to 3.1 min.", "Our DFT code, r²SCAN single point, 2 runs (12 atoms, spin-polarised): 16 s (144 k-points, light settings) and 20 s (350 k-points) on 16 vCPUs (AMD EPYC).", "Our DFT code, r²SCAN relaxation (6 atoms, 320 k-points, 6 steps): 19 s on 4 vCPUs (AMD EPYC).", "Our DFT code, r²SCAN relaxation (12 atoms, 350 k-points, spin-polarised, 5 steps): 61 s on 16 vCPUs (AMD EPYC).", "Our DFT code, r²SCAN single point with band energies (12 atoms, 350 k-points, bands at 148 k-points, spin-polarised): 57 s on 16 vCPUs (AMD EPYC)."]}}